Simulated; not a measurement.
{"material": "amorphous Zr₄₁Ti₂₅La₂₃Sr₁₁ oxide", "nominal_atomic_percent": {"La": 8.29, "O": 63.96, "Sr": 3.96, "Ti": 9.01, "Zr": 14.77}, "how_its_cells_were_made": "The learned potential PET-MAD-S 1.6 cooled 6 melts of about 99 atoms (starting temperature 3800 to 4400 K) at 84 to 98 K/ps, with its pressure corrected to DFT's, to 45% of their starting temperature, and then to 300 K in a few ps. VASP, in r²SCAN+rVV10 without spin, then relaxed each glass's atoms and volume at 0 K. Springs kept the hot anions from pairing. So fast a quench leaves more disorder than a real glass has, and the composition may really crystallise or unmix.", "cell": "Number 5 of 6. One cell's values scatter about the glass's.", "atoms_in_the_cell": {"La": 8, "O": 62, "Sr": 4, "Ti": 9, "Zr": 14}, "structure": {"method": "A learned potential's quench, last relaxed in r²SCAN+rVV10 by our DFT code.", "cubic_cell_side_angstrom": 11.009, "positions_angstrom": {"La": [[1.26, 7.37, 0.81], [1.31, 9.77, 3.75], [1.46, 1.82, 1.64], [4.1, 9.97, 1.39], [3.93, 2.27, 9.29], [6.67, 4.44, 10.7], [3.81, 7.32, 4.87], [6.98, 0.16, 8.92]], "O": [[9.11, 3.95, 10.92], [1.28, 4.25, 1.11], [1.86, 9.62, 0.78], [10.84, 0.32, 2.85], [5.84, 6.42, 9.62], [3.28, 8.68, 3.11], [4.41, 7.33, 7.7], [3.26, 3.32, 2.66], [1.0, 2.66, 4.13], [2.3, 2.95, 7.32], [8.91, 1.5, 8.4], [5.23, 1.84, 7.24], [6.1, 8.67, 1.3], [8.79, 0.83, 5.31], [10.8, 8.96, 10.31], [5.58, 2.83, 4.18], [10.8, 5.42, 3.0], [10.91, 2.16, 6.6], [6.52, 4.64, 5.7], [10.94, 8.13, 2.65], [4.2, 4.23, 10.67], [3.47, 2.07, 5.25], [3.45, 4.88, 5.12], [1.91, 0.24, 5.95], [0.16, 0.86, 10.73], [0.34, 10.56, 8.27], [5.47, 5.47, 2.41], [8.14, 5.85, 3.18], [8.31, 0.97, 0.04], [1.91, 5.44, 8.55], [7.94, 0.6, 2.6], [0.9, 4.96, 5.81], [9.6, 7.03, 5.25], [10.9, 7.85, 7.75], [5.28, 0.99, 1.93], [3.33, 0.02, 8.35], [7.88, 4.59, 8.68], [5.28, 9.3, 9.77], [8.57, 7.21, 9.06], [10.18, 2.73, 1.81], [8.67, 9.85, 7.63], [5.06, 0.13, 4.52], [10.86, 9.85, 5.73], [2.4, 8.76, 8.9], [8.39, 8.41, 3.01], [2.87, 0.51, 2.96], [5.62, 10.06, 7.2], [3.35, 9.26, 6.31], [8.66, 3.35, 4.24], [6.03, 1.92, 10.45], [4.64, 4.47, 7.98], [7.5, 6.52, 0.69], [6.06, 7.71, 4.46], [10.46, 6.04, 0.14], [8.16, 9.45, 10.16], [3.33, 6.57, 0.11], [2.51, 6.05, 2.79], [10.94, 3.56, 9.15], [7.09, 3.2, 1.78], [1.42, 7.61, 5.62], [10.22, 5.27, 7.46], [2.86, 0.88, 10.85]], "Sr": [[7.2, 9.98, 4.77], [8.64, 3.34, 6.67], [6.79, 6.44, 7.29], [9.48, 9.98, 1.23]], "Ti": [[4.35, 1.55, 3.51], [10.54, 4.53, 1.37], [4.24, 9.12, 8.24], [9.64, 7.05, 3.43], [9.59, 8.79, 8.96], [11.0, 6.64, 6.32], [1.54, 2.01, 5.8], [6.89, 1.52, 1.2], [0.95, 4.2, 7.71]], "Zr": [[1.59, 10.5, 9.98], [6.98, 4.2, 3.68], [4.11, 0.3, 6.33], [3.83, 5.94, 9.19], [3.69, 4.98, 1.53], [4.72, 3.62, 6.09], [9.97, 0.25, 6.85], [6.72, 7.24, 2.6], [1.4, 9.24, 7.03], [9.41, 1.62, 3.46], [1.73, 4.59, 3.96], [6.83, 7.94, 10.51], [9.59, 5.36, 9.42], [9.74, 2.09, 10.16]]}}, "density": {"method": "The volume that VASP's r²SCAN+rVV10 gave after the learned potential's quench.", "known_error": "It was 4% from the measured density (root mean square) in 45 oxide glasses and dense films.", "g_per_cm3": 5.18}, "thermal_conductivity": {"method": "Calculated by the harmonic theory of Allen and Feldman, in r²SCAN+rVV10 without spin, by our plane-wave PAW DFT code. That relaxed the cell's atoms again at its volume, to 0.003 eV/Å, and found its force constants by perturbation theory, at 500 eV and Γ. They were interpolated to 4×4×4 wavevectors, with the long-ranged forces of the Born charges. A mode's diffusivity sums its couplings to the others by the heat flux, and we gave that sum's delta function a Gaussian's standard deviation of 1.1 meV, which is four spacings of the lower half of the modes. The modes have Bose–Einstein statistics, and the structure is frozen at every temperature. Anharmonicity, the long free paths of sound waves, any electrons' heat and a film's interfaces are left out.", "known_error": "It usually reads low, and it failed its check on films. For about 55 bulk oxide glasses at room temperature, it gave a median 0.8 of the measured value, and 0.65 to 1.1 for eight in ten. About a quarter of those were measured as diffusivities, which we multiplied by our own heat capacities. For 19 oxide and nitride films the median was 0.8 too, but that range was 0.5 to 1.6, and it predicted the changes between one laboratory's films no better than assuming none. In–Zn and In–Ga–Zn oxides read 0.45 to 0.75, and no oxide of Hf or Zr could be checked. Other temperatures are nearly unchecked, and the cold values can be much lower still, as Si₃N₄'s was at 100 K.", "cautions": ["Some of these results are doubtful; see the notes after them."], "at_300_k_w_per_m_k": 0.841, "along_x_y_and_z_at_300_k_w_per_m_k": [0.787, 0.848, 0.887], "by_temperature_w_per_m_k": {"100 K": 0.415, "150 K": 0.579, "200 K": 0.698, "250 K": 0.782, "300 K": 0.841, "400 K": 0.913, "500 K": 0.953, "600 K": 0.976}, "notes_on_the_results": {"cautions": ["In this cell, the Bragg reflections are near or over our limit for a glass, so there may be some crystalline order."]}}, "dielectric_response": {"method": "Perturbation theory in r²SCAN+rVV10 by our DFT code, on a shifted 2×2×2 mesh, with the ions' part from the harmonic modes at Γ. One soft mode can dominate that part in a cell.", "known_error": "These weren't themselves checked against measurements. In 356 oxide cells both constants were a median 2% above those of a method in VASP, whose static constant erred by about 25% against measured oxides. That one was 1.6 to 1.8 times too high for five of nine films with much La or Zr, and only 0.4 to 0.6 of the four highest measured constants, those of Nb₂O₅, SrTa₂O₆, LaLuO₃ and a bismuth borate.", "electronic_dielectric_constant": 4.44, "static_dielectric_constant": 23.0, "mean_born_charges_e": {"La": 4.27, "O": -2.55, "Sr": 2.69, "Ti": 4.72, "Zr": 5.07}}, "run_times": ["r²SCAN+rVV10 relaxation, perturbation theory with a field and Allen–Feldman sums in our DFT code (97 atoms): 517 s on 16 vCPUs (AMD EPYC)."]}